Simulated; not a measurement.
{"material": "amorphous SiO₂/largely crystalline HfO₂ with an oxide layer of 75% Zr and 25% Y", "family": "dipole layers between amorphous silica and largely crystalline hafnia", "design": {"dopant": "Y", "codopant": "Zr", "share": 75}, "added_cations_1e14_per_cm2": {"Y": 1.81, "Zr": 5.44}, "method": "Learned potentials made this structure. NEP89 quenched the two films, and PET-MAD relaxed them, and then, with every mass set to 25 u, melted the middle of the stack at 5000 K, held it at 3200 K for 4.5 ps, cooled it to 1400 K in 9 ps and then to 100 K, and relaxed it. r²SCAN at 500 eV (PAW, Γ point, dipole correction) then relaxed it for up to 12 steps, towards 0.12 eV/Å. Atoms tagged 0 stayed where the potentials put them, and those tagged 2 moved as one body. The undoped stacks' and crystalline oxides' values were calculated beforehand in the DFT code, with the same PAW files. A threshold shift is the vacuum step of a blank, which is the same stack with a layer of HfO₂, less this stack's.", "check_against_measurements": "This method missed its check: for six elements, differences between mean shifts were 0.32 V off, where 0.25 was allowed and predicting no change gives 0.44. That supports a large change's direction, and not its size. The other quantities are unchecked. Measured with Y alone, in other stacks: −0.14 V for 0.1 nm of its oxide, and −0.22 V for 0.7 nm (Zheng et al., IEEE Transactions on Electron Devices, 2022). No measured shift was compared for Zr.", "limits": "There is no silicon channel, gate metal or fixed charge, and the layer was put at the interface by hand. The potentials have no explicit long-range electrostatics. PET-MAD's energies favour large dipoles more than r²SCAN's do, so it probably exaggerates differences between layers. The slab's free faces can set its gap. The melt's height is fixed by an assumed volume for each oxide, which the added thickness mostly repeats.", "note": "This is one small glass. Its step scatters from glass to glass by 0.6 to 1.2 V, depending on the layer, so only the mean of many is a prediction. A state's shares are as the DFT code divides it among the atoms, and another division would give other shares.", "zero_of_the_shifts": "The blank only adds HfO₂ to HfO₂, which should shift nothing, yet its vacuum step lies 0.26 ± 0.05 V from that of the stack with no layer, for an unknown cause. So the zero of these shifts is unsure by about that much, and those from the blank were mostly more negative than the measured ones. This layer's mean shift is negative from the blank and positive from the stack with no layer, so the calculation doesn't show which way it moves a threshold.", "threshold_shift_of_all_cells_V": {"mean": -0.12, "standard_error": 0.061, "cells": 127, "mean_from_the_stack_with_no_layer": 0.141}, "r2SCAN": {"vacuum_step_hafnia_less_silica_eV": -1.824, "slab_gap_eV": 3.799, "highest_filled_state_shares": {"O": 0.93, "Si": 0.02, "Hf": 0.01, "Y": 0.02, "Zr": 0.01}, "lowest_empty_state_shares": {"O": 0.39, "Si": 0.0, "Hf": 0.6, "Y": 0.0, "Zr": 0.01}, "threshold_shift_V": -0.103, "largest_force_left_eV_per_angstrom": 0.118, "dopants": {"Y": {"effective_coordination_number": 5.46, "oxygen_bond_angstrom": 2.246, "share_of_its_oxygens_on_Si": 0.09, "share_of_its_oxygens_on_Hf": 0.82}, "Zr": {"effective_coordination_number": 5.03, "oxygen_bond_angstrom": 2.065, "share_of_its_oxygens_on_Si": 0.33, "share_of_its_oxygens_on_Hf": 0.63}}, "Si_O_Si_bridges": 41, "oxygens_on_one_Si": 13, "O_O_bonds": 0}, "structure_from_the_learned_potentials": {"cell_angstrom": [10.5, 10.5, 29.0], "elements": "O O O O Si O O Si Si Si O O Si O O O O Si Si O O O O O Si Si O Si O O O O O Si Si Si O Si Si Si Si O O O O O O Si O O O O O O O O O O Si Si Si O O Si O O Si O O O Si O O O O O Hf O O Hf O O O O Hf O O O O O O O Hf O Hf O Hf O O Hf O O Hf Hf Hf Hf O Hf Hf O O Hf O O Hf O O O O O O Hf Hf O Hf O O O O O Hf Hf Hf O O Hf O Hf O O Hf O O O Y O O O O Zr O O Zr O O O Zr O Y O Zr Zr O O O O Zr", "tags": "10110100000110001001000101100101011111111000110110010101111011101001000121111222212212211111221112221112111221121212212121112112121222221221122211111111111111111111111", "positions_angstrom": [[0.957, 5.282, 10.54], [8.428, 9.501, 7.36], [1.244, 2.367, 9.52], [9.979, 6.541, 14.246], [6.46, 1.243, 5.884], [9.69, 7.107, 9.866], [7.334, 5.438, 5.601], [0.918, 10.482, 6.398], [5.293, 10.36, 8.129], [8.407, 6.592, 6.059], [3.147, 2.494, 5.967], [8.594, 4.55, 13.329], [8.506, 7.768, 10.792], [2.041, 4.934, 5.937], [6.105, 4.55, 7.85], [6.341, 0.931, 7.476], [5.345, 10.5, 9.815], [0.314, 2.493, 8.211], [7.405, 8.448, 8.056], [3.075, 9.706, 9.604], [0.814, 1.424, 7.12], [8.409, 8.034, 5.229], [5.873, 8.886, 7.667], [4.774, 5.212, 10.002], [0.693, 5.272, 6.805], [4.128, 9.276, 10.777], [4.8, 1.713, 11.698], [3.574, 0.929, 6.012], [9.287, 2.164, 8.604], [5.208, 2.599, 9.327], [3.861, 0.274, 7.488], [2.063, 1.301, 11.794], [2.281, 0.068, 5.5], [1.536, 9.326, 9.178], [10.447, 7.849, 15.079], [8.787, 5.512, 14.696], [7.866, 6.452, 11.527], [0.679, 6.541, 9.569], [8.7, 2.404, 10.179], [7.718, 4.873, 11.912], [0.864, 1.309, 10.713], [7.872, 6.982, 7.551], [10.147, 10.115, 5.449], [5.003, 0.852, 5.214], [8.764, 8.92, 11.911], [0.623, 10.354, 10.042], [0.218, 3.897, 7.47], [5.722, 1.567, 10.412], [0.202, 2.869, 18.536], [9.927, 5.966, 6.034], [1.153, 6.205, 8.032], [1.559, 7.861, 9.838], [7.592, 0.254, 5.223], [10.353, 7.47, 16.633], [3.555, 4.084, 7.978], [7.334, 1.55, 10.52], [9.443, 9.142, 14.848], [6.171, 4.65, 12.193], [3.334, 2.298, 12.144], [6.264, 4.364, 6.219], [1.803, 4.727, 11.831], [9.858, 1.803, 11.188], [10.388, 0.869, 13.63], [4.898, 4.13, 8.891], [8.373, 3.913, 10.717], [6.743, 2.852, 5.769], [3.355, 4.049, 6.352], [0.808, 3.947, 12.872], [0.94, 9.397, 7.602], [4.732, 4.597, 5.663], [8.635, 9.6, 5.751], [7.529, 8.455, 9.666], [4.545, 9.586, 21.971], [3.25, 0.89, 20.095], [5.906, 9.773, 17.956], [5.69, 5.85, 17.772], [9.394, 4.361, 17.984], [7.314, 0.839, 23.73], [2.016, 9.584, 21.765], [0.774, 2.586, 23.353], [7.313, 7.842, 23.742], [8.704, 9.55, 18.303], [7.313, 4.335, 23.737], [4.87, 4.34, 23.779], [4.643, 0.812, 18.243], [4.87, 7.834, 23.782], [4.549, 2.588, 21.966], [8.439, 7.744, 20.162], [3.093, 6.116, 18.142], [8.401, 4.228, 19.902], [2.836, 4.296, 19.974], [3.217, 9.779, 18.071], [6.018, 2.586, 23.359], [9.792, 9.585, 21.974], [3.274, 2.392, 15.581], [0.763, 8.084, 19.401], [6.973, 2.636, 19.678], [4.872, 0.838, 23.782], [7.265, 6.095, 21.782], [6.017, 9.586, 23.363], [5.085, 6.794, 13.663], [3.175, 7.886, 20.15], [6.867, 2.302, 16.064], [0.768, 6.086, 23.355], [9.689, 0.933, 18.387], [2.057, 9.616, 19.666], [0.205, 5.631, 18.794], [3.43, 7.836, 22.25], [6.013, 6.087, 23.363], [0.288, 0.214, 16.943], [8.234, 2.437, 17.775], [8.678, 7.838, 22.264], [5.715, 2.695, 18.065], [7.263, 9.588, 21.778], [6.921, 6.051, 19.609], [4.547, 6.088, 21.963], [10.126, 4.34, 23.784], [8.259, 1.733, 14.697], [2.067, 7.839, 23.729], [5.908, 0.86, 19.876], [9.794, 6.09, 21.97], [1.894, 6.265, 19.65], [7.094, 9.585, 19.617], [8.422, 0.951, 20.093], [3.433, 4.337, 22.247], [5.062, 1.341, 16.129], [2.964, 0.317, 15.119], [2.02, 2.589, 21.765], [5.98, 7.824, 19.712], [2.067, 4.333, 23.722], [5.571, 5.922, 15.405], [3.435, 0.836, 22.248], [8.681, 4.338, 22.262], [10.127, 0.838, 23.782], [9.796, 2.59, 21.97], [0.772, 9.584, 23.354], [0.7, 0.647, 19.702], [8.684, 0.838, 22.259], [2.067, 0.834, 23.718], [8.27, 6.095, 18.065], [9.576, 7.659, 18.406], [2.017, 6.093, 21.769], [10.124, 7.834, 23.786], [7.269, 2.592, 21.776], [4.52, 7.909, 18.047], [1.184, 2.387, 15.376], [2.938, 3.633, 11.327], [3.912, 9.711, 12.268], [6.601, 9.909, 13.941], [1.897, 2.435, 19.582], [1.376, 8.525, 14.738], [5.763, 4.378, 19.926], [4.315, 4.4, 18.19], [4.775, 7.837, 10.697], [2.743, 5.924, 12.348], [3.084, 2.402, 17.91], [8.432, 10.184, 13.513], [6.45, 3.99, 15.433], [4.588, 9.194, 14.306], [4.829, 7.736, 15.976], [10.187, 2.822, 14.136], [4.673, 6.101, 11.79], [3.992, 4.292, 16.162], [3.533, 2.662, 13.683], [9.403, 4.389, 15.788], [7.516, 6.35, 15.161], [1.017, 0.018, 15.123]]}, "structure_after_r2SCAN": {"cell_angstrom": [10.5, 10.5, 29.0], "elements": "O O O O Si O O Si Si Si O O Si O O O O Si Si O O O O O Si Si O Si O O O O O Si Si Si O Si Si Si Si O O O O O O Si O O O O O O O O O O Si Si Si O O Si O O Si O O O Si O O O O O Hf O O Hf O O O O Hf O O O O O O O Hf O Hf O Hf O O Hf O O Hf Hf Hf Hf O Hf Hf O O Hf O O Hf O O O O O O Hf Hf O Hf O O O O O Hf Hf Hf O O Hf O Hf O O Hf O O O Y O O O O Zr O O Zr O O O Zr O Y O Zr Zr O O O O Zr", "tags": "10110100000110001001000101100101011111111000110110010101111011101001000121111222212212211111221112221112111221121212212121112112121222221221122211111111111111111111111", "positions_angstrom": [[1.032, 5.336, 10.514], [8.428, 9.501, 7.36], [1.256, 2.395, 9.506], [10.216, 6.546, 13.934], [6.46, 1.243, 5.884], [9.684, 7.064, 9.804], [7.334, 5.438, 5.601], [0.918, 10.482, 6.398], [5.293, 10.36, 8.129], [8.407, 6.592, 6.059], [3.147, 2.494, 5.967], [8.755, 4.56, 13.135], [8.536, 7.757, 10.73], [2.041, 4.934, 5.937], [6.105, 4.55, 7.85], [6.341, 0.931, 7.476], [5.358, 10.514, 9.8], [0.314, 2.493, 8.211], [7.405, 8.448, 8.056], [3.063, 9.751, 9.593], [0.814, 1.424, 7.12], [8.409, 8.034, 5.229], [5.873, 8.886, 7.667], [4.847, 5.234, 9.979], [0.693, 5.272, 6.805], [4.165, 9.302, 10.708], [4.875, 1.718, 11.691], [3.574, 0.929, 6.012], [9.287, 2.164, 8.604], [5.241, 2.606, 9.324], [3.861, 0.274, 7.488], [2.146, 1.337, 11.736], [2.281, 0.068, 5.5], [1.527, 9.364, 9.175], [10.718, 7.835, 14.777], [9.03, 5.544, 14.456], [7.824, 6.468, 11.445], [0.697, 6.57, 9.547], [8.714, 2.416, 10.154], [7.751, 4.879, 11.825], [0.896, 1.35, 10.707], [7.872, 6.982, 7.551], [10.147, 10.115, 5.449], [5.003, 0.852, 5.214], [8.896, 8.9, 11.812], [0.62, 10.401, 10.04], [0.218, 3.897, 7.47], [5.772, 1.571, 10.394], [0.472, 2.867, 18.245], [9.927, 5.966, 6.034], [1.153, 6.205, 8.032], [1.535, 7.907, 9.84], [7.592, 0.254, 5.223], [10.648, 7.421, 16.326], [3.555, 4.084, 7.978], [7.381, 1.521, 10.515], [9.7, 9.128, 14.62], [6.227, 4.638, 12.207], [3.409, 2.363, 12.027], [6.264, 4.364, 6.219], [1.951, 4.752, 11.719], [9.887, 1.875, 11.19], [10.59, 0.852, 13.433], [4.898, 4.13, 8.891], [8.345, 3.933, 10.6], [6.743, 2.852, 5.769], [3.355, 4.049, 6.352], [0.983, 3.942, 12.746], [0.94, 9.397, 7.602], [4.732, 4.597, 5.663], [8.635, 9.6, 5.751], [7.542, 8.477, 9.656], [4.818, 9.597, 21.655], [3.521, 0.901, 19.788], [6.183, 9.79, 17.673], [5.971, 5.879, 17.516], [9.674, 4.367, 17.695], [7.586, 0.851, 23.415], [2.289, 9.595, 21.449], [1.046, 2.598, 23.037], [7.586, 7.853, 23.427], [8.98, 9.554, 17.997], [7.586, 4.346, 23.421], [5.143, 4.351, 23.464], [4.908, 0.816, 17.972], [5.143, 7.845, 23.466], [4.822, 2.6, 21.65], [8.735, 7.749, 19.851], [3.37, 6.123, 17.853], [8.683, 4.24, 19.609], [3.129, 4.308, 19.682], [3.487, 9.792, 17.767], [6.291, 2.598, 23.044], [10.065, 9.597, 21.658], [3.439, 2.414, 15.391], [1.052, 8.089, 19.057], [7.258, 2.636, 19.377], [5.144, 0.85, 23.466], [7.538, 6.106, 21.466], [6.29, 9.597, 23.047], [5.33, 6.915, 13.503], [3.447, 7.908, 19.841], [7.073, 2.306, 15.817], [1.041, 6.098, 23.04], [9.973, 0.938, 18.083], [2.313, 9.63, 19.346], [0.483, 5.631, 18.499], [3.703, 7.848, 21.935], [6.286, 6.099, 23.047], [0.596, 0.135, 16.712], [8.505, 2.434, 17.48], [8.95, 7.849, 21.948], [5.986, 2.693, 17.788], [7.536, 9.599, 21.462], [7.215, 6.06, 19.306], [4.82, 6.1, 21.647], [10.399, 4.352, 23.468], [8.487, 1.754, 14.481], [2.34, 7.851, 23.413], [6.188, 0.871, 19.594], [10.066, 6.101, 21.654], [2.164, 6.275, 19.338], [7.383, 9.596, 19.309], [8.707, 0.951, 19.786], [3.706, 4.349, 21.932], [5.262, 1.359, 15.876], [3.189, 0.382, 14.873], [2.293, 2.6, 21.449], [6.281, 7.838, 19.446], [2.34, 4.345, 23.406], [5.835, 5.946, 15.197], [3.708, 0.848, 21.932], [8.954, 4.35, 21.947], [10.4, 0.849, 23.466], [10.069, 2.602, 21.654], [1.045, 9.595, 23.039], [0.97, 0.661, 19.409], [8.957, 0.849, 21.944], [2.34, 0.846, 23.403], [8.553, 6.097, 17.761], [9.856, 7.668, 18.08], [2.29, 6.104, 21.453], [10.397, 7.846, 23.471], [7.542, 2.604, 21.46], [4.791, 7.918, 17.826], [1.356, 2.374, 15.2], [3.02, 3.64, 11.124], [4.018, 9.716, 12.206], [6.814, 10.016, 13.827], [2.152, 2.448, 19.296], [1.639, 8.523, 14.434], [6.051, 4.383, 19.636], [4.6, 4.414, 17.931], [4.816, 7.877, 10.542], [2.908, 5.913, 12.282], [3.342, 2.433, 17.642], [8.644, 10.217, 13.349], [6.776, 4.03, 15.26], [4.829, 9.256, 14.183], [5.086, 7.748, 15.78], [10.357, 2.821, 13.958], [4.811, 6.187, 11.709], [4.284, 4.316, 15.924], [3.607, 2.854, 13.526], [9.682, 4.434, 15.537], [7.774, 6.4, 14.935], [1.262, 0.002, 14.858]]}, "run_times": ["melt and quench of 2 cells with the learned potential PET-MAD, 64 runs (167 atoms): 2,131 to 6,857 s each on 4 vCPUs (AMD EPYC, Intel Xeon).", "r²SCAN relaxation, 127 runs (167 atoms): 118 to 1,053 s each on 16 vCPUs (AMD EPYC, Intel Xeon).", "HSE06 single point, 4 runs (167 atoms): 379 to 1,100 s each on 16 vCPUs (AMD EPYC)."]}